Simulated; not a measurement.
{"formula": "SeO2", "space_group": "P4_2/mbc", "property": "surface energy and band edges", "of": {"face": "(1 1 0)", "termination": "half a plane of O, with Se at 0.92 Å beneath it as cut"}, "method": {"name": "r²SCAN+rVV10 on a slab, with HSE06 for the band edges that are marked so", "program": "dft", "known_error": "In our tests on ten faces, ionisation energies were on average 0.4 eV off in HSE06 and 0.8 in r²SCAN, and up to 1.1 and 1.7 too low (MgO), and seven faces' affinities 0.3 and 0.4 eV off on average, and up to 0.9 and 1.2; the surface energy is untested."}, "notes": ["The band edges are the crystal's own, and leave out the face's states in the gap.", "Layers, chains or molecules can stay where the learned potential left them, with forces under the limit, so the outer atoms' moves are unsure.", "The cut leaves half of one plane on each side, and a face that ends in a whole plane can have very different values.", "The cut breaks 6.7 Se–O (1.80 Å) bonds per nm², for the two new faces together.", "The slab is bare and stoichiometric. A learned potential (PET-OMat) chose its cut and starting positions, from which r²SCAN+rVV10 relaxed it, with its middle held. A reconstruction may have been missed.", "The remaining notes are on the crystal's structure and ground state.", "The gap in r²SCAN+rVV10 is typically 20 to 30% too narrow, by our tests."], "structure": {"cell": {"a": 8.283, "c": 5.065}, "sites": [["Se", "8h", 0.1352, 0.207, 0], ["O", "8g", 0.3622, 0.8622, 0.25], ["O", "8h", 0.0586, 0.8278, 0]], "relaxed_in": "r²SCAN+rVV10", "starting_structure": "a measured one from the Crystallography Open Database", "slab": {"atoms": 72, "thickness_A": 17.6, "surface_cell": {"a": 5.06, "b": 11.71, "gamma": 90.0}}}, "values": {"surface_energy_J_per_m2": 0.5, "ionisation_energy_eV": 7.74, "electron_affinity_eV": 3.71, "ionisation_energy_hse06_eV": 8.38, "electron_affinity_hse06_eV": 3.32, "gap_at_face_eV": 3.06, "empty_surface_states_below_conduction_bottom_eV": 0.97, "tensile_surface_stress_averaged_over_directions_N_per_m": 0.5, "outer_atoms_move_out_from_slab_middle_A": {"O": -0.18}}, "ground_state": {"method": "r²SCAN+rVV10", "program": "dft", "energy_above_hull_meV_per_atom": 0, "magnetic_order": "none"}, "notes_on_the_results": {"notes": ["Another cut of this face gives 0.53 J/m²."]}, "run_times": {"this_property": ["The learned potential PET-OMat, first guess at the structure, which DFT may not use (24 atoms): 12 s on 4 vCPUs (Intel Xeon).", "The learned potential PET-OMat, screening and relaxations of candidate slabs, 4 runs: from 3.4 min (at most 128 atoms, 1 face) to 13 min (at most 128 atoms, 13 faces) on 16 vCPUs (AMD EPYC), summing to 27 min.", "r²SCAN+rVV10 relaxation in a fixed cell, 8 runs (cell with vacuum): from 33 s (48 atoms, 8 k-points, 8 steps) to 2.4 min (144 atoms, 4 k-points, 7 steps) on 16 vCPUs (AMD EPYC), summing to 9.7 min.", "r²SCAN+rVV10 single point, 12 runs (cell with vacuum): from 11 s (48 atoms, 6 k-points) to 88 s (144 atoms, 6 k-points) on 16 vCPUs (AMD EPYC), summing to 5.4 min.", "r²SCAN+rVV10 single point, 3 runs (24 atoms): from 8 s (36 k-points) to 14 s (40 k-points) on 4 vCPUs (AMD EPYC), summing to 35 s.", "r²SCAN+rVV10 single point with band energies, 4 runs (cell with vacuum): from 48 s (72 atoms, 12 k-points, bands at 22 k-points) to 2.8 min (144 atoms, 6 k-points, bands at 14 k-points) on 16 vCPUs (AMD EPYC), summing to 6.0 min.", "r²SCAN+rVV10 single point with band energies, 2 runs (24 atoms, bands at 1 k-point): 8 s (16 k-points) and 9 s (36 k-points) on 4 vCPUs (AMD EPYC).", "HSE06 single point with band energies (24 atoms, 16 k-points, bands at 1 k-point): 21 s on 16 vCPUs (AMD EPYC).", "HSE06 single point (96 atoms, 2 k-points, cell with vacuum): 56 min on 32 vCPUs (AMD EPYC).", "HSE06 single point, 3 runs (48 atoms, 6 k-points, cell with vacuum): 5.5 to 12 min each on 16 vCPUs (AMD EPYC), summing to 28 min.", "Together these used 50 vCPU-hours.", "These runs were for 4 cuts of its faces together."]}}